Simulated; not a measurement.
{"material": "amorphous Al₂Hf₂O₇ on InAs", "family": "amorphous insulators on silicon, germanium and other cubic channels", "design": {"channel": "InAs", "host": "Al", "guest": "Hf", "share": 0.5, "nitrogen": 0}, "what": "one cell of amorphous Al₂Hf₂O₇", "formula": "Al20Hf20O70", "method": "Quenched from the melt with the learned potential PET-MAD, which also gave the vibrations, and relaxed with its cell in r²SCAN (our DFT code). The gap with vibrations is from one snapshot, so its difference from the gap at rest is noisy. A gap is at Γ. It passes over one filled level for every 20 anions, and up to as many empty ones that are spread over fewer than ten atoms. The optical permittivity is from r²SCAN in VASP.", "check_against_measurements": {"summary": "This method failed its check, against internal photoemission from one group on 12 channels and photoemission from seven groups on silicon. Between channels, a change in the insulator's conduction edge over the channel's valence edge was 0.68 eV off (root mean square), where 0.5 was allowed and predicting no change gives 0.70. A change of insulator was 0.69 eV off for electrons, against 0.64, and 0.87 for holes, against 0.92. Without silica, both were about twice as far off as predicting no change. Against internal photoemission, the conduction edges of insulators other than silica lay 0.5 eV too low on silicon, on average, and 0.5 eV too high on germanium. Barriers for holes were 0.7 eV too high on average, and Al₂O₃'s and HfO₂'s on silicon 0.9 to 2.3 eV too high. Nine of the alloy channels weren't compared, SiGe among them. The channel's gap, which the barrier for electrons subtracts, is unchecked, as are the density, the permittivity and the bonds.", "properties": {}}, "caveats": ["By our own rule, a cell is partly crystallised if its cations' strongest Bragg peak is over half a perfect crystal's. Glassy ones have 0.15 to 0.4 of it, and some lie between.", "The hybrid's gaps of these glasses can miss those of real films by about 2 eV either way. Silica's is 9.9 eV against a measured 8.9 (Afanas'ev and Stesmans, 2000)."], "quench_ps": 14.1, "partly_crystallised": false, "density_g_cm3": 6.519, "optical_permittivity_zz": 3.505, "gap_ev": {"r2scan": 4.576, "hse06": 5.682, "dielectric_dependent_pbe0": 6.777, "dielectric_dependent_pbe0_with_vibrations": 6.421}, "cations": {"Al": {"anions_around": 4.6, "median_bond_angstrom": 1.815}, "Hf": {"anions_around": 6.35, "median_bond_angstrom": 2.115}}, "largest_force_left_ev_angstrom": 0.037, "structure_from_learned_potential": {"lattice_angstrom": [[11.036, 0.0, 0.0], [0.0, 11.036, 0.0], [0.0, 0.0, 11.036]], "sites_fractional": [["O", 0.7897, 0.9467, 0.4984], ["Al", 0.3722, 0.7239, 0.5719], ["O", 0.2837, 0.335, 0.6188], ["O", 0.3366, 0.0186, 0.5302], ["Al", 0.2966, 0.623, 0.3281], ["O", 0.9451, 0.7298, 0.4092], ["Al", 0.583, 0.5621, 0.7126], ["O", 0.4333, 0.1219, 0.056], ["O", 0.0839, 0.3638, 0.706], ["Hf", 0.9941, 0.028, 0.1687], ["O", 0.9115, 0.0365, 0.7267], ["Hf", 0.6039, 0.2804, 0.703], ["O", 0.1834, 0.1286, 0.6639], ["Hf", 0.0822, 0.4741, 0.867], ["O", 0.6727, 0.5755, 0.8419], ["O", 0.9952, 0.4626, 0.0376], ["O", 0.8074, 0.8471, 0.8854], ["Hf", 0.6558, 0.6734, 0.2526], ["Al", 0.1458, 0.2095, 0.0468], ["O", 0.6423, 0.5259, 0.136], ["O", 0.1946, 0.1858, 0.3542], ["Al", 0.4669, 0.8825, 0.3595], ["Al", 0.6426, 0.6008, 0.9941], ["O", 0.2747, 0.8251, 0.0951], ["Hf", 0.4953, 0.4377, 0.2058], ["O", 0.7088, 0.1944, 0.3859], ["O", 0.7717, 0.0671, 0.9598], ["O", 0.0441, 0.6704, 0.8848], ["Al", 0.4082, 0.3718, 0.8994], ["Hf", 0.524, 0.0131, 0.5763], ["O", 0.126, 0.2824, 0.9061], ["O", 0.5321, 0.2435, 0.2188], ["Hf", 0.1329, 0.8335, 0.9605], ["O", 0.5908, 0.4076, 0.3654], ["O", 0.6141, 0.7487, 0.0745], ["Hf", 0.6271, 0.2075, 0.0495], ["O", 0.4406, 0.6431, 0.6976], ["Hf", 0.4257, 0.0728, 0.8875], ["O", 0.7643, 0.3105, 0.0771], ["Hf", 0.7262, 0.0139, 0.3166], ["O", 0.0108, 0.5247, 0.551], ["Al", 0.687, 0.483, 0.4637], ["Hf", 0.2903, 0.1876, 0.5064], ["O", 0.089, 0.8973, 0.2693], ["O", 0.6268, 0.4537, 0.6033], ["O", 0.4956, 0.2095, 0.55], ["O", 0.775, 0.3056, 0.7271], ["Hf", 0.3518, 0.1501, 0.2098], ["Hf", 0.1901, 0.4805, 0.5712], ["O", 0.4917, 0.6214, 0.2818], ["O", 0.3188, 0.483, 0.2494], ["O", 0.5308, 0.9248, 0.9531], ["O", 0.6495, 0.0517, 0.1539], ["Al", 0.345, 0.6086, 0.8277], ["O", 0.8363, 0.91, 0.1818], ["O", 0.1846, 0.0685, 0.1264], ["O", 0.1858, 0.5888, 0.7239], ["O", 0.4703, 0.6183, 0.9511], ["O", 0.3135, 0.595, 0.4891], ["O", 0.0037, 0.9692, 0.9866], ["O", 0.1293, 0.6315, 0.3061], ["O", 0.37, 0.9828, 0.2695], ["O", 0.3288, 0.7814, 0.3305], ["Al", 0.913, 0.3384, 0.116], ["O", 0.9056, 0.207, 0.5371], ["O", 0.2964, 0.7516, 0.8811], ["Al", 0.5538, 0.2465, 0.3868], ["Hf", 0.8327, 0.6711, 0.8109], ["Al", 0.0187, 0.747, 0.2645], ["O", 0.5738, 0.1938, 0.8662], ["O", 0.9181, 0.5019, 0.7823], ["O", 0.1396, 0.4155, 0.4029], ["O", 0.7201, 0.634, 0.4221], ["O", 0.3433, 0.2352, 0.8367], ["O", 0.0388, 0.742, 0.0998], ["Al", 0.8261, 0.0792, 0.6064], ["Hf", 0.9831, 0.5199, 0.3684], ["Al", 0.0993, 0.7297, 0.7103], ["Hf", 0.4302, 0.7857, 0.0069], ["O", 0.4828, 0.8299, 0.5157], ["O", 0.2607, 0.9931, 0.8888], ["O", 0.2799, 0.4741, 0.8926], ["O", 0.432, 0.9739, 0.7301], ["O", 0.9313, 0.3596, 0.2755], ["O", 0.9955, 0.2031, 0.0969], ["O", 0.7139, 0.6866, 0.6602], ["O", 0.233, 0.794, 0.6179], ["O", 0.4932, 0.365, 0.0331], ["Al", 0.2008, 0.2568, 0.7592], ["Al", 0.246, 0.8879, 0.239], ["Al", 0.8862, 0.9916, 0.8706], ["Hf", 0.244, 0.961, 0.7037], ["O", 0.6163, 0.8453, 0.2971], ["O", 0.6692, 0.0973, 0.6484], ["O", 0.8947, 0.1062, 0.3015], ["O", 0.832, 0.4142, 0.4661], ["O", 0.1, 0.8728, 0.782], ["O", 0.8962, 0.6138, 0.2265], ["Al", 0.943, 0.6154, 0.0714], ["Al", 0.862, 0.2497, 0.3832], ["O", 0.3829, 0.2806, 0.3619], ["O", 0.5506, 0.0318, 0.3965], ["Al", 0.2345, 0.3473, 0.2957], ["Hf", 0.9092, 0.376, 0.6381], ["Hf", 0.7103, 0.9157, 0.0374], ["Hf", 0.8214, 0.7655, 0.5308], ["O", 0.2435, 0.2929, 0.1432], ["O", 0.9436, 0.7377, 0.6639], ["O", 0.5022, 0.4203, 0.7805], ["O", 0.8091, 0.6363, 0.9956]]}, "structure_after_r2scan": {"lattice_angstrom": [[10.633, -0.107, -0.036], [-0.107, 11.096, 0.161], [-0.036, 0.161, 11.294]], "sites_fractional": [["O", 0.7933, 0.947, 0.5016], ["Al", 0.3739, 0.7247, 0.5767], ["O", 0.2823, 0.3332, 0.6177], ["O", 0.3259, 0.0195, 0.5327], ["Al", 0.3098, 0.6178, 0.3291], ["O", 0.9401, 0.7319, 0.402], ["Al", 0.5902, 0.5589, 0.7106], ["O", 0.4367, 0.1205, 0.0542], ["O", 0.0779, 0.3664, 0.7042], ["Hf", 0.9968, 0.0303, 0.167], ["O", 0.9166, 0.0397, 0.728], ["Hf", 0.6058, 0.2749, 0.7035], ["O", 0.1764, 0.1292, 0.6694], ["Hf", 0.0759, 0.474, 0.8634], ["O", 0.6693, 0.5797, 0.8447], ["O", 0.9979, 0.4655, 0.0382], ["O", 0.8041, 0.852, 0.8854], ["Hf", 0.6603, 0.6736, 0.2531], ["Al", 0.1437, 0.2169, 0.0431], ["O", 0.6441, 0.5284, 0.1395], ["O", 0.1662, 0.1931, 0.3649], ["Al", 0.4682, 0.8851, 0.3635], ["Al", 0.6423, 0.5995, 0.996], ["O", 0.2791, 0.828, 0.0951], ["Hf", 0.4941, 0.4324, 0.2014], ["O", 0.7134, 0.1932, 0.3798], ["O", 0.7737, 0.0713, 0.9608], ["O", 0.0407, 0.6705, 0.881], ["Al", 0.4116, 0.3698, 0.8952], ["Hf", 0.5217, 0.0159, 0.5754], ["O", 0.1176, 0.2846, 0.9026], ["O", 0.5342, 0.2435, 0.2154], ["Hf", 0.1309, 0.8365, 0.9586], ["O", 0.5811, 0.4021, 0.3676], ["O", 0.6169, 0.7499, 0.0786], ["Hf", 0.6306, 0.2062, 0.0479], ["O", 0.443, 0.6413, 0.7001], ["Hf", 0.4251, 0.0725, 0.889], ["O", 0.7631, 0.3189, 0.0798], ["Hf", 0.7296, 0.0145, 0.3178], ["O", 0.0092, 0.5331, 0.5476], ["Al", 0.6836, 0.4767, 0.4604], ["Hf", 0.2768, 0.1878, 0.5074], ["O", 0.0912, 0.8959, 0.2632], ["O", 0.649, 0.4502, 0.6081], ["O", 0.4948, 0.2084, 0.5483], ["O", 0.7825, 0.2939, 0.7349], ["Hf", 0.3514, 0.1483, 0.2029], ["Hf", 0.1917, 0.483, 0.5743], ["O", 0.4873, 0.6169, 0.2756], ["O", 0.3164, 0.4738, 0.2586], ["O", 0.5318, 0.9265, 0.9559], ["O", 0.6555, 0.0509, 0.1547], ["Al", 0.346, 0.6098, 0.8294], ["O", 0.841, 0.9056, 0.1845], ["O", 0.1861, 0.0753, 0.1181], ["O", 0.1852, 0.5884, 0.7255], ["O", 0.4697, 0.6161, 0.9566], ["O", 0.3193, 0.5991, 0.4913], ["O", 0.0033, 0.9711, 0.9868], ["O", 0.1325, 0.635, 0.3018], ["O", 0.3644, 0.985, 0.2744], ["O", 0.3367, 0.7782, 0.3314], ["Al", 0.9166, 0.3422, 0.12], ["O", 0.9086, 0.2103, 0.5368], ["O", 0.2967, 0.7502, 0.8825], ["Al", 0.552, 0.2381, 0.3838], ["Hf", 0.8325, 0.6769, 0.8109], ["Al", 0.0132, 0.7489, 0.2587], ["O", 0.5763, 0.1951, 0.8664], ["O", 0.9111, 0.5058, 0.7758], ["O", 0.1432, 0.4202, 0.4111], ["O", 0.7136, 0.6291, 0.4231], ["O", 0.339, 0.2346, 0.8389], ["O", 0.0396, 0.7414, 0.0973], ["Al", 0.8328, 0.0781, 0.6053], ["Hf", 0.9852, 0.5233, 0.3689], ["Al", 0.101, 0.7292, 0.7151], ["Hf", 0.4319, 0.7828, 0.0077], ["O", 0.484, 0.8348, 0.5194], ["O", 0.2568, 0.9893, 0.8885], ["O", 0.2809, 0.4712, 0.8885], ["O", 0.4331, 0.9842, 0.7315], ["O", 0.9441, 0.3606, 0.2741], ["O", 0.9906, 0.2054, 0.096], ["O", 0.71, 0.6836, 0.6581], ["O", 0.2349, 0.7952, 0.6248], ["O", 0.4942, 0.3642, 0.0295], ["Al", 0.1944, 0.2576, 0.7578], ["Al", 0.2507, 0.877, 0.2388], ["Al", 0.8861, 0.9973, 0.8694], ["Hf", 0.2394, 0.9634, 0.7044], ["O", 0.6189, 0.8432, 0.3035], ["O", 0.6723, 0.0968, 0.6474], ["O", 0.9029, 0.1048, 0.3024], ["O", 0.8334, 0.4104, 0.456], ["O", 0.0946, 0.8706, 0.7834], ["O", 0.8892, 0.6147, 0.2242], ["Al", 0.9438, 0.6135, 0.0726], ["Al", 0.8734, 0.2481, 0.3823], ["O", 0.3779, 0.2588, 0.3583], ["O", 0.5504, 0.0344, 0.397], ["Al", 0.2222, 0.3399, 0.2998], ["Hf", 0.8998, 0.3822, 0.6343], ["Hf", 0.7144, 0.9169, 0.0397], ["Hf", 0.8202, 0.7638, 0.5284], ["O", 0.2395, 0.2943, 0.1474], ["O", 0.9443, 0.7405, 0.6595], ["O", 0.507, 0.4168, 0.7753], ["O", 0.8102, 0.6379, 0.9925]]}, "run_times": ["r²SCAN and HSE06 on the channel's crystal in our DFT code (8 atoms): 52 s on 16 vCPUs (AMD EPYC).", "melt, quench and vibrations of the glass with PET-MAD, 6 runs (110 atoms): 1,183 to 3,055 s each on 4 vCPUs (AMD EPYC, Intel Xeon).", "r²SCAN relaxation of the glass in our DFT code, 6 runs (110 atoms): 103 to 421 s each on 16 vCPUs (AMD EPYC, Intel Xeon).", "levels of the glass in our DFT code, once with HSE06 and twice with dielectric-dependent PBE0, 6 runs (110 atoms): 289 to 497 s each on 16 vCPUs (AMD EPYC).", "melt and quench of the insulator on the channel with PET-MAD, 10 runs (265 atoms): 637 to 1,677 s each on 16 vCPUs (AMD EPYC, Intel Xeon).", "r²SCAN relaxation of the stack in our DFT code, 10 runs (265 atoms): 443 to 1,024 s each on 16 vCPUs (AMD EPYC, Intel Xeon)."]}